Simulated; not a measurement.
{"formula": "CaLaSe2", "space_group": "I4_1/amd", "property": "Bader charges", "method": {"name": "r²SCAN+rVV10, with Bader's analysis of the density", "program": "our DFT code", "known_error": "In our tests on over 100 crystals, our DFT code's and VASP's mean charges of an element differed by 0.01 e in the median, and by about 0.3 e at most, in perchlorates, where our DFT code's match a calculation with all the electrons."}, "notes": ["A Bader charge is not an oxidation state: in a salt it's usually smaller, and in an alloy it also counts how the atoms share the space.", "Our own script averages the atoms' charges, and gives any maximum of the density on a bond between two like atoms of a non-metal or metalloid to those atoms.", "Electrons between the atoms, as in an electride, count as an atom's unless the density has a maximum there."], "structure": {"origin_choice": 2, "cell": {"a": 6.007, "c": 11.979}, "sites": [["Ca", "4a", 0, 0.75, 0.125], ["La", "4b", 0, 0.25, 0.375], ["Se", "8e", 0, 0.25, 0.1191]], "relaxed_in": "r²SCAN+rVV10", "starting_structure": "a calculated one from the Alexandria database"}, "values": {"mean_charges_e": {"Ca": 1.45, "La": 1.59, "Se": -1.52}, "mean_basin_volumes_Å3": {"Ca": 14.1, "La": 23.2, "Se": 35.4}}, "ground_state": {"method": "r²SCAN+rVV10", "program": "our DFT code", "energy_above_hull_meV_per_atom": 53, "magnetic_order": "none"}, "run_times": {"this_property": ["Our DFT code, r²SCAN+rVV10 single point with Bader charges (8 atoms, 432 k-points): 41 s on 4 vCPUs (Intel Xeon)."]}}